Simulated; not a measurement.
{"series": "Be on In in InAlP₂", "what_changes": "the dopant's concentration, and with it the shape of its ordered array", "about": "These values are gathered from the members' own records, and the series may have further members that aren't given here. A pair of members is compared in the methods that have both. The methods disagree on it if two put it in opposite orders, each by more than any stated margin, and it's otherwise too close to tell if one is within that margin. Signs are counted likewise. A percentage is null where the mean size is within the margin. Agreement between methods doesn't show that they're right.", "quantities": [{"quantity": "free electrons for each dopant, with holes negative", "methods_and_checks": ["Plane-wave PAW calculations in VASP 6.6.1 (our patched build) of ordered supercells with the undoped lattice, on r²SCAN's structures (with rVV10 in a layered host), with no spin–orbit coupling. Our own script unfolds their bands onto the host's."], "members": [{"member": "3.12% of the In sites (3.4×10²⁰ cm⁻³)", "note": "In TASK the conduction edge is another state than in the other methods.", "r²SCAN": -1.0, "TASK": -1.0, "LAK": -1.0}, {"member": "6.25% of the In sites (6.8×10²⁰ cm⁻³)", "note": "In TASK the conduction edge is another state than in the other methods.", "HSE06": -1.0, "r²SCAN": -1.0, "TASK": -1.0, "LAK": -1.0}, {"member": "12.5% of the In sites (1.4×10²¹ cm⁻³)", "note": "In TASK the conduction edge is another state than in the other methods.", "HSE06": -1.0, "r²SCAN": -1.0, "TASK": -1.0, "LAK": -1.0}], "agreement": {"margin": 0.15, "all methods": {"on_each_member's_sign": {"agree": 3, "disagree": 0}, "on_each_pair's_order": {"agree": 0, "disagree": 0, "too_close_to_tell": 3}}, "TASK against r²SCAN": {"on_each_member's_sign": {"agree": 3, "disagree": 0}, "on_each_pair's_order": {"agree": 0, "disagree": 0, "too_close_to_tell": 3}, "mean_difference": 0.0, "mean_absolute_difference_as_percent_of_the_mean_size": 0.0, "mean_absolute_difference_in_changes_between_members_as_percent_of_their_mean_size": null}, "LAK against r²SCAN": {"on_each_member's_sign": {"agree": 3, "disagree": 0}, "on_each_pair's_order": {"agree": 0, "disagree": 0, "too_close_to_tell": 3}, "mean_difference": 0.0, "mean_absolute_difference_as_percent_of_the_mean_size": 0.0, "mean_absolute_difference_in_changes_between_members_as_percent_of_their_mean_size": null}, "HSE06 against r²SCAN": {"on_each_member's_sign": {"agree": 2, "disagree": 0}, "on_each_pair's_order": {"agree": 0, "disagree": 0, "too_close_to_tell": 1}, "mean_difference": 0.0, "mean_absolute_difference_as_percent_of_the_mean_size": 0.0, "mean_absolute_difference_in_changes_between_members_as_percent_of_their_mean_size": null}}}, {"quantity": "the change in the gap between the host's band edges, at the undoped lattice, in eV", "methods_and_checks": ["Plane-wave PAW calculations in VASP 6.6.1 (our patched build) of ordered supercells with the undoped lattice, on r²SCAN's structures (with rVV10 in a layered host), with no spin–orbit coupling. Our own script unfolds their bands onto the host's. None of these functionals has the carriers' dynamical screening, which narrows a real doped crystal's gap, and only the hybrid has part of their exchange. The gap's narrowing by carriers missed our check: for Si in β-Ga₂O₃ and Zn in GaAs, HSE06 gave only about 12% of that inferred from measurements, and the meta-GGAs about 5%. For 11 isovalent dopants in tetrahedral hosts and In₂O₃, HSE06's change of gap, with the lattice free, always had the measured sign, and a median error of 0.02 eV, or 18% (15 to 34% in the meta-GGAs). It missed our check on the differences between one host's dopants. The array's shape matters. For 147 dopants in two shapes of cell, scaled to one concentration, r²SCAN's change of gap differed by a median of 0.012 eV (28% of it), and for one in ten by over 0.04 eV, or more than its own size. The edges are the host's own, at Γ and at M, and each is the mean of any states that the dopant splits, at one k-point of the cell. Its own states, a split-off one or another valley may lie further into the gap."], "members": [{"member": "3.12% of the In sites (3.4×10²⁰ cm⁻³)", "note": "In TASK the conduction edge is another state than in the other methods.", "r²SCAN": 0.004, "TASK": 0.005, "LAK": 0.001}, {"member": "6.25% of the In sites (6.8×10²⁰ cm⁻³)", "note": "In TASK the conduction edge is another state than in the other methods.", "HSE06": -0.018, "r²SCAN": 0.018, "TASK": 0.019, "LAK": 0.012}, {"member": "12.5% of the In sites (1.4×10²¹ cm⁻³)", "note": "In TASK the conduction edge is another state than in the other methods.", "HSE06": -0.025, "r²SCAN": 0.024, "TASK": 0.071, "LAK": 0.016}], "agreement": {"margin": 0.01, "all methods": {"on_each_member's_sign": {"agree": 0, "disagree": 2, "too_close_to_tell": 1}, "on_each_pair's_order": {"agree": 2, "disagree": 0, "too_close_to_tell": 1}}, "TASK against r²SCAN": {"on_each_member's_sign": {"agree": 2, "disagree": 0, "too_close_to_tell": 1}, "on_each_pair's_order": {"agree": 2, "disagree": 0, "too_close_to_tell": 1}, "mean_difference": 0.0163, "mean_absolute_difference_as_percent_of_the_mean_size": 106.5, "mean_absolute_difference_in_changes_between_members_as_percent_of_their_mean_size": 230.0}, "LAK against r²SCAN": {"on_each_member's_sign": {"agree": 2, "disagree": 0, "too_close_to_tell": 1}, "on_each_pair's_order": {"agree": 2, "disagree": 0, "too_close_to_tell": 1}, "mean_difference": -0.00567, "mean_absolute_difference_as_percent_of_the_mean_size": 37.0, "mean_absolute_difference_in_changes_between_members_as_percent_of_their_mean_size": 25.0}, "HSE06 against r²SCAN": {"on_each_member's_sign": {"agree": 0, "disagree": 2}, "on_each_pair's_order": {"agree": 0, "disagree": 0, "too_close_to_tell": 1}, "mean_difference": -0.0425, "mean_absolute_difference_as_percent_of_the_mean_size": 202.4, "mean_absolute_difference_in_changes_between_members_as_percent_of_their_mean_size": null}}}, {"quantity": "the change in the gap once the lattice is free, in eV", "methods_and_checks": ["Plane-wave PAW calculations in VASP 6.6.1 (our patched build) of ordered supercells with the undoped lattice, on r²SCAN's structures (with rVV10 in a layered host), with no spin–orbit coupling. Our own script unfolds their bands onto the host's. None of these functionals has the carriers' dynamical screening, which narrows a real doped crystal's gap, and only the hybrid has part of their exchange. The gap's narrowing by carriers missed our check: for Si in β-Ga₂O₃ and Zn in GaAs, HSE06 gave only about 12% of that inferred from measurements, and the meta-GGAs about 5%. For 11 isovalent dopants in tetrahedral hosts and In₂O₃, HSE06's change of gap, with the lattice free, always had the measured sign, and a median error of 0.02 eV, or 18% (15 to 34% in the meta-GGAs). It missed our check on the differences between one host's dopants. The array's shape matters. For 147 dopants in two shapes of cell, scaled to one concentration, r²SCAN's change of gap differed by a median of 0.012 eV (28% of it), and for one in ten by over 0.04 eV, or more than its own size. The edges are the host's own, at Γ and at M, and each is the mean of any states that the dopant splits, at one k-point of the cell. Its own states, a split-off one or another valley may lie further into the gap. To that is added the undoped host's change of gap, in r²SCAN, under the strain that would free the doped cell."], "members": [{"member": "3.12% of the In sites (3.4×10²⁰ cm⁻³)", "note": "In TASK the conduction edge is another state than in the other methods.", "r²SCAN": -0.015, "LAK": -0.019}, {"member": "6.25% of the In sites (6.8×10²⁰ cm⁻³)", "note": "In TASK the conduction edge is another state than in the other methods.", "HSE06": -0.053, "r²SCAN": -0.017, "LAK": -0.022}, {"member": "12.5% of the In sites (1.4×10²¹ cm⁻³)", "note": "In TASK the conduction edge is another state than in the other methods.", "HSE06": -0.085, "r²SCAN": -0.036, "LAK": -0.045}], "agreement": {"margin": 0.01, "all methods": {"on_each_member's_sign": {"agree": 3, "disagree": 0}, "on_each_pair's_order": {"agree": 2, "disagree": 0, "too_close_to_tell": 1}}, "LAK against r²SCAN": {"on_each_member's_sign": {"agree": 3, "disagree": 0}, "on_each_pair's_order": {"agree": 2, "disagree": 0, "too_close_to_tell": 1}, "mean_difference": -0.006, "mean_absolute_difference_as_percent_of_the_mean_size": 26.5, "mean_absolute_difference_in_changes_between_members_as_percent_of_their_mean_size": 23.8}, "HSE06 against r²SCAN": {"on_each_member's_sign": {"agree": 2, "disagree": 0}, "on_each_pair's_order": {"agree": 1, "disagree": 0}, "mean_difference": -0.0425, "mean_absolute_difference_as_percent_of_the_mean_size": 160.4, "mean_absolute_difference_in_changes_between_members_as_percent_of_their_mean_size": 68.4}}}, {"quantity": "the Fermi level's depth into the valence band, in eV", "methods_and_checks": ["Plane-wave PAW calculations in VASP 6.6.1 (our patched build) of ordered supercells with the undoped lattice, on r²SCAN's structures (with rVV10 in a layered host), with no spin–orbit coupling. Our own script unfolds their bands onto the host's. The rise of the absorption edge, or of the Fermi level over the valence edge, missed our check: for 10 donors in oxides and GaN, HSE06's was always above the measured one, by a median of 0.24 eV, or 82%, and the meta-GGAs' by 0.23 to 0.29 eV. It had the right order in 39 of the 41 pairs of one lab's samples that differ by over 0.05 eV. Between two shapes of cell, for 120 donors and acceptors in r²SCAN, the dopant's effect on the Fermi level differed by a median of 0.006 eV (2% of its depth), and for one in ten by over 0.04 eV (9%). Its effect on the mass differed by under 4% of the mass for nine in ten."], "members": [{"member": "3.12% of the In sites (3.4×10²⁰ cm⁻³)", "note": "In TASK the conduction edge is another state than in the other methods.", "r²SCAN": 0.145, "TASK": 0.149, "LAK": 0.136}, {"member": "6.25% of the In sites (6.8×10²⁰ cm⁻³)", "note": "In TASK the conduction edge is another state than in the other methods.", "HSE06": 0.22, "r²SCAN": 0.198, "TASK": 0.204, "LAK": 0.188}, {"member": "12.5% of the In sites (1.4×10²¹ cm⁻³)", "note": "In TASK the conduction edge is another state than in the other methods.", "HSE06": 0.3, "r²SCAN": 0.276, "TASK": 0.285, "LAK": 0.266}], "agreement": {"margin": 0.03, "all methods": {"on_each_member's_sign": {"agree": 3, "disagree": 0}, "on_each_pair's_order": {"agree": 3, "disagree": 0}}, "TASK against r²SCAN": {"on_each_member's_sign": {"agree": 3, "disagree": 0}, "on_each_pair's_order": {"agree": 3, "disagree": 0}, "mean_difference": 0.00633, "mean_absolute_difference_as_percent_of_the_mean_size": 3.1, "mean_absolute_difference_in_changes_between_members_as_percent_of_their_mean_size": 3.8}, "LAK against r²SCAN": {"on_each_member's_sign": {"agree": 3, "disagree": 0}, "on_each_pair's_order": {"agree": 3, "disagree": 0}, "mean_difference": -0.00967, "mean_absolute_difference_as_percent_of_the_mean_size": 4.7, "mean_absolute_difference_in_changes_between_members_as_percent_of_their_mean_size": 0.8}, "HSE06 against r²SCAN": {"on_each_member's_sign": {"agree": 2, "disagree": 0}, "on_each_pair's_order": {"agree": 1, "disagree": 0}, "mean_difference": 0.023, "mean_absolute_difference_as_percent_of_the_mean_size": 9.7, "mean_absolute_difference_in_changes_between_members_as_percent_of_their_mean_size": 2.6}}}, {"quantity": "the holes' optical mass, in free electron masses", "methods_and_checks": ["Plane-wave PAW calculations in VASP 6.6.1 (our patched build) of ordered supercells with the undoped lattice, on r²SCAN's structures (with rVV10 in a layered host), with no spin–orbit coupling. Our own script unfolds their bands onto the host's. The masses missed our check against measured plasma energies: for 10 pairs of host and dopant, HSE06's median error was 32%, and the meta-GGAs' 19 to 34%. In HSE06, Mo in In₂O₃ got no mass, and counts as a miss. P in Ge was within 1%, Sn in In₂O₃ about 10% too light, C in GaAs 45% too heavy, and Nb in SrTiO₃ 65% too light. Two labs' masses for Al in ZnO themselves differ by a factor of 1.8. Between two shapes of cell, for 120 donors and acceptors in r²SCAN, the dopant's effect on the Fermi level differed by a median of 0.006 eV (2% of its depth), and for one in ten by over 0.04 eV (9%). Its effect on the mass differed by under 4% of the mass for nine in ten."], "members": [{"member": "3.12% of the In sites (3.4×10²⁰ cm⁻³)", "note": "In TASK the conduction edge is another state than in the other methods.", "r²SCAN": 0.59, "TASK": 0.582, "LAK": 0.638}, {"member": "6.25% of the In sites (6.8×10²⁰ cm⁻³)", "note": "In TASK the conduction edge is another state than in the other methods.", "HSE06": 0.617, "r²SCAN": 0.663, "TASK": 0.648, "LAK": 0.7}, {"member": "12.5% of the In sites (1.4×10²¹ cm⁻³)", "note": "In TASK the conduction edge is another state than in the other methods.", "HSE06": 0.646, "r²SCAN": 0.683, "TASK": 0.666, "LAK": 0.719}], "agreement": {"margin": 0.05, "all methods": {"on_each_member's_sign": {"agree": 3, "disagree": 0}, "on_each_pair's_order": {"agree": 2, "disagree": 0, "too_close_to_tell": 1}}, "TASK against r²SCAN": {"on_each_member's_sign": {"agree": 3, "disagree": 0}, "on_each_pair's_order": {"agree": 2, "disagree": 0, "too_close_to_tell": 1}, "mean_difference": -0.0133, "mean_absolute_difference_as_percent_of_the_mean_size": 2.1, "mean_absolute_difference_in_changes_between_members_as_percent_of_their_mean_size": 9.7}, "LAK against r²SCAN": {"on_each_member's_sign": {"agree": 3, "disagree": 0}, "on_each_pair's_order": {"agree": 2, "disagree": 0, "too_close_to_tell": 1}, "mean_difference": 0.0403, "mean_absolute_difference_as_percent_of_the_mean_size": 6.2, "mean_absolute_difference_in_changes_between_members_as_percent_of_their_mean_size": 12.9}, "HSE06 against r²SCAN": {"on_each_member's_sign": {"agree": 2, "disagree": 0}, "on_each_pair's_order": {"agree": 0, "disagree": 0, "too_close_to_tell": 1}, "mean_difference": -0.0415, "mean_absolute_difference_as_percent_of_the_mean_size": 6.2, "mean_absolute_difference_in_changes_between_members_as_percent_of_their_mean_size": null}}}, {"quantity": "the holes' optical mass over that of the undoped host's rigid bands with as many, less one, in %", "methods_and_checks": ["Plane-wave PAW calculations in VASP 6.6.1 (our patched build) of ordered supercells with the undoped lattice, on r²SCAN's structures (with rVV10 in a layered host), with no spin–orbit coupling. Our own script unfolds their bands onto the host's. Between two shapes of cell, for 120 donors and acceptors in r²SCAN, the dopant's effect on the Fermi level differed by a median of 0.006 eV (2% of its depth), and for one in ten by over 0.04 eV (9%). Its effect on the mass differed by under 4% of the mass for nine in ten."], "members": [{"member": "3.12% of the In sites (3.4×10²⁰ cm⁻³)", "note": "In TASK the conduction edge is another state than in the other methods.", "r²SCAN": 1.0, "TASK": 1.0, "LAK": 1.0}, {"member": "6.25% of the In sites (6.8×10²⁰ cm⁻³)", "note": "In TASK the conduction edge is another state than in the other methods.", "HSE06": -2.0, "r²SCAN": 1.0, "TASK": 1.0, "LAK": 1.0}, {"member": "12.5% of the In sites (1.4×10²¹ cm⁻³)", "note": "In TASK the conduction edge is another state than in the other methods.", "HSE06": -2.0, "r²SCAN": -1.0, "TASK": -1.0, "LAK": -1.0}], "agreement": {"margin": 8.0, "all methods": {"on_each_member's_sign": {"agree": 0, "disagree": 0, "too_close_to_tell": 3}, "on_each_pair's_order": {"agree": 0, "disagree": 0, "too_close_to_tell": 3}}, "TASK against r²SCAN": {"on_each_member's_sign": {"agree": 0, "disagree": 0, "too_close_to_tell": 3}, "on_each_pair's_order": {"agree": 0, "disagree": 0, "too_close_to_tell": 3}, "mean_difference": 0.0, "mean_absolute_difference_as_percent_of_the_mean_size": null, "mean_absolute_difference_in_changes_between_members_as_percent_of_their_mean_size": null}, "LAK against r²SCAN": {"on_each_member's_sign": {"agree": 0, "disagree": 0, "too_close_to_tell": 3}, "on_each_pair's_order": {"agree": 0, "disagree": 0, "too_close_to_tell": 3}, "mean_difference": 0.0, "mean_absolute_difference_as_percent_of_the_mean_size": null, "mean_absolute_difference_in_changes_between_members_as_percent_of_their_mean_size": null}, "HSE06 against r²SCAN": {"on_each_member's_sign": {"agree": 0, "disagree": 0, "too_close_to_tell": 2}, "on_each_pair's_order": {"agree": 0, "disagree": 0, "too_close_to_tell": 1}, "mean_difference": -2.0, "mean_absolute_difference_as_percent_of_the_mean_size": null, "mean_absolute_difference_in_changes_between_members_as_percent_of_their_mean_size": null}}}, {"quantity": "the lattice's mean linear strain over the dopants' density, in Å³", "methods_and_checks": ["r²SCAN in VASP 6.6.1 (our patched build): the stress of an ordered supercell, relaxed at the undoped lattice, over the host's stiffness. Against measured lattices, for 17 dopants in Si, Ge, diamond, GaAs, GaSb and two oxides, the median error in the strain over the dopants' density was 0.25 Å³, or 9%, with every sign right, which passed our check. In those oxides, Nb's in SrTiO₃ was 1% too large, and Sn's in In₂O₃ 37% too small. It has no layered host."], "members": [{"member": "3.12% of the In sites (3.4×10²⁰ cm⁻³)", "note": "In TASK the conduction edge is another state than in the other methods.", "r²SCAN": -7.17}, {"member": "6.25% of the In sites (6.8×10²⁰ cm⁻³)", "note": "In TASK the conduction edge is another state than in the other methods.", "r²SCAN": -7.2}, {"member": "12.5% of the In sites (1.4×10²¹ cm⁻³)", "note": "In TASK the conduction edge is another state than in the other methods.", "r²SCAN": -7.06}]}]}